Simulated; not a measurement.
{"formula": "Sc2Te", "space_group": "C2/m", "property": "electric field gradients and quadrupole couplings", "method": {"name": "r²SCAN+rVV10", "program": "dft", "known_error": "In our tests on 74 crystals, none a known magnet or with a U, 83 quadrupole couplings lay typically 10% from the measured ones, but small ones can be far off, and in four salts with nearly degenerate d orbitals Fe's Mössbauer splittings were mostly 1.6 to 3 times too large."}, "notes": ["The gradients are for atoms at rest. Vzz is the tensor's principal value of largest size. A coupling is the size of eQVzz/h, for the isotope's tabulated quadrupole moment Q (Stone, IAEA, INDC(NDS)-0833, 2021). A site's number counts its element's sites in the structure's order.", "Spin–orbit coupling is left out, which can move the gradients at and beside Te. In our tests it moved some heavy elements' by next to nothing, and Bi's in Bi₂Se₃ by over half.", "The gradients are those of the magnetic state, whose order, uneven filling of the orbitals or slight distortion can give a site a gradient or an asymmetry that the structure's symmetry forbids. Where it makes a site's atoms differ, the largest is given. An NQR line leaves out the hyperfine field of that order, which would split it."], "caution": "Some of these results are doubtful; see the notes after them.", "structure": {"cell": {"a": 15.238, "b": 3.928, "c": 10.543, "beta": 93.2}, "sites": [["Sc", "4i", 0.0802, 0, 0.4182], ["Sc", "4i", 0.2007, 0, 0.1303], ["Sc", "4i", 0.2536, 0, 0.6138], ["Sc", "4i", 0.4049, 0, 0.3409], ["Te", "4i", 0.159, 0, 0.8604], ["Te", "4i", 0.4247, 0, 0.7952]], "relaxed_in": "r²SCAN+rVV10", "starting_structure": "a calculated one from the Alexandria database"}, "values": {"sites": {"Sc1": {"Vzz_1e21_V_per_m2": 1.09, "asymmetry": 0.91, "Vzz_axis": "along b", "isotope": "45Sc", "quadrupole_coupling_size_MHz": 5.81, "highest_NQR_line_MHz": 1.13}, "Sc2": {"Vzz_1e21_V_per_m2": -1.5, "asymmetry": 0.0, "Vzz_axis": "along c", "isotope": "45Sc", "quadrupole_coupling_size_MHz": 8.0, "highest_NQR_line_MHz": 1.71}, "Sc3": {"Vzz_1e21_V_per_m2": -1.38, "asymmetry": 0.52, "Vzz_axis": "along b", "isotope": "45Sc", "quadrupole_coupling_size_MHz": 7.33, "highest_NQR_line_MHz": 1.53}, "Sc4": {"Vzz_1e21_V_per_m2": 1.08, "asymmetry": 0.13, "Vzz_axis": "towards a neighbouring Te", "isotope": "45Sc", "quadrupole_coupling_size_MHz": 5.74, "highest_NQR_line_MHz": 1.23}, "Te1": {"Vzz_1e21_V_per_m2": 4.85, "asymmetry": 0.4}, "Te2": {"Vzz_1e21_V_per_m2": 5.94, "asymmetry": 0.95}}}, "ground_state": {"method": "r²SCAN+rVV10", "program": "dft", "energy_above_hull_meV_per_atom": 74, "magnetic_order": "ferromagnetic", "kind_of_order_is_decided_in_this_method": false}, "notes_on_the_results": {"notes": ["At Te1 and Te2, a coarser mesh of k-points may change the gradient by up to a quarter, or by 0.04 × 10²¹ V/m² where it is small.", "Where the asymmetry is near 1, Vzz's sign and axis say little.", "The remaining notes are on the crystal's structure and ground state.", "The crystal lies 74 meV per atom above another structure of this formula, one from the Materials Project in space group Pnma.", "The magnetic order is undecided, since the lowest states are too close to rank with confidence. DFT often gives a metal weak moments that the real one lacks, so this one's may not be real."]}, "run_times": {"this_property": ["r²SCAN+rVV10 single point with electric field gradients, 2 runs (12 atoms, spin-polarised): 79 s (320 k-points) and 1.9 min (648 k-points) on 16 vCPUs (AMD EPYC)."]}}